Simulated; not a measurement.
{"formula": "Ba4Nb2O9", "space_group": "P6_3/m", "property": "refractive index and optical absorption", "method": {"name": "r²SCAN by independent particles, moved to HSE06's gap, without excitons, local fields, phonons or spin–orbit coupling", "program": "dft", "known_error": "In our tests on 54 crystals with direct gaps over 1.2 eV, it missed the refractive index measured below the gap by 3% on average, while Abbe numbers were about a quarter too high, and absorption near the edge was often only half the measured."}, "notes": ["The onsets share the error of HSE06's gap. In our tests on 35 oxides of early transition metals to which it gave over 4 eV, HSE06's gap was always wider than the measured one, mostly an edge of absorption, by 1.0 eV on average.", "The remaining notes are on the crystal's structure and ground state.", "In a wide-gap oxide of Ti, V, Nb, Ta, Mo or W, the gap in r²SCAN is typically 0 to 15% below the measured edge of absorption, by our tests."], "structure": {"cell": {"a": 6.09, "c": 16.548}, "sites": [["Ba", "2a", 0, 0, 0.25], ["Ba", "2b", 0, 0, 0], ["Ba", "4f", "1/3", "2/3", 0.1352], ["Nb", "4f", "1/3", "2/3", 0.6591], ["O", "6h", 0.4731, 0.0431, 0.25], ["O", "12i", 0.1102, 0.3554, 0.6088]], "relaxed_in": "r²SCAN", "starting_structure": "a calculated one from the Materials Project"}, "values": {"refractive_index_at_long_wavelengths": 1.95, "electronic_permittivity": 3.78, "refractive_index_at_589_nm": 1.98, "refractive_index_at_589_nm_by_polarisation": {"across c": 2.01, "along c": 1.93}, "birefringence_at_long_wavelengths": 0.071, "birefringence_at_589_nm": 0.078, "abbe_number": 35, "onset_of_direct_absorption_at_1_per_μm_eV": 5.26, "onset_above_band_gap_eV": 0.1, "onset_of_direct_absorption_at_10_per_μm_eV": 5.78, "direct_absorption_at_589_nm_per_μm": 0, "efficiency_of_an_ideal_solar_cell_0.5_μm_thick_by_direct_absorption_percent": 0.0}, "ground_state": {"method": "r²SCAN", "program": "dft", "energy_above_hull_meV_per_atom": 0, "magnetic_order": "none"}, "notes_on_the_results": {"notes": ["Every transition is moved up by 1.03 eV, which makes the least direct gap 5.16 eV, as in HSE06. That is also its band gap.", "The transition across r²SCAN's least direct gap, at M, is weak: its Kane energy 2|p|²/m is 0.13 eV, as a mean over polarisations (0.19 across c and 0.00 along c). The first transition at that point whose mean Kane energy is 1 eV or more lies 0.70 eV higher.", "Some polarisation reaches 1 per μm at 5.21 eV, and at 5.42 eV all of them do, a spread of 0.21 eV. By axis, it is first reached at 5.21 eV across c and 5.42 eV along c.", "Up to 12 eV, the mean ε₂, smoothed, has 5 peaks, of which the lowest in energy and the most prominent are 4.5 at 6.2 eV, 4.4 at 6.7 eV, 5.0 at 8.4 eV and 4.7 at 10.4 eV."]}, "run_times": {"this_property": ["HSE06 single point with band energies (30 atoms, 18 k-points, bands at 1 k-point): 96 s on 16 vCPUs (AMD EPYC).", "r²SCAN single point with independent-particle optics, 2 runs (30 atoms, 50 k-points): 42 s (1 k-point for the optics, 118 empty bands) and 41 min (166 empty bands) on 4 vCPUs.", "Together these used 3.2 vCPU-hours."]}}